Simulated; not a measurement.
{"formula": "CaLaMg4", "space_group": "Imm2", "property": "electric field gradients and quadrupole couplings", "method": {"name": "r²SCAN", "program": "dft", "known_error": "In our tests on 74 crystals, 83 quadrupole couplings of various elements lay typically 10% from the measured ones, and within 25% four times in five, though small ones can be far off."}, "notes": ["The gradients are for atoms at rest. Vzz is the tensor's principal value of largest size. A coupling is the size of eQVzz/h, for the isotope's tabulated quadrupole moment Q (Stone, IAEA, INDC(NDS)-0833, 2021). A site's number counts its element's sites in the structure's order."], "caution": "Some of these results are doubtful; see the notes after them.", "structure": {"cell": {"a": 5.253, "b": 7.892, "c": 8.635}, "sites": [["Ca", "2a", 0, 0, 0], ["La", "2b", 0, 0.5, 0.082], ["Mg", "4d", 0, 0.1942, 0.3733], ["Mg", "4d", 0, 0.297, 0.7044]], "relaxed_in": "r²SCAN", "starting_structure": "a calculated one from the Open Quantum Materials Database"}, "values": {"sites": {"Ca": {"Vzz_1e21_V_per_m2": -1.75, "asymmetry": 0.11, "isotope": "43Ca", "quadrupole_coupling_size_MHz": 1.73, "highest_NQR_line_MHz": 0.371}, "La": {"Vzz_1e21_V_per_m2": 6.23, "asymmetry": 0.05, "Vzz_axis": "along c", "isotope": "139La", "quadrupole_coupling_size_MHz": 31.0, "highest_NQR_line_MHz": 6.64}, "Mg1": {"Vzz_1e21_V_per_m2": 0.79, "asymmetry": 0.03, "isotope": "25Mg", "quadrupole_coupling_size_MHz": 3.81, "highest_NQR_line_MHz": 1.14}, "Mg2": {"Vzz_1e21_V_per_m2": 1.04, "asymmetry": 0.54, "isotope": "25Mg", "quadrupole_coupling_size_MHz": 5.0, "highest_NQR_line_MHz": 1.43}}}, "ground_state": {"method": "r²SCAN", "program": "dft", "energy_above_hull_meV_per_atom": 97, "magnetic_order": "none"}, "notes_on_the_results": {"notes": ["At Ca, Mg1 and Mg2, a coarser mesh of k-points may change the gradient by up to a quarter, or by 0.04 × 10²¹ V/m² where it is small.", "The remaining notes are on the crystal's structure and ground state.", "Another structure of this formula, one from Alexandria in space group F-43m, lies 92 meV per atom below the crystal."]}, "run_times": {"this_property": ["r²SCAN single point with electric field gradients, 2 runs (6 atoms): 14 s (1,152 k-points) and 23 s (2,304 k-points) on 16 vCPUs (Intel Xeon)."]}}